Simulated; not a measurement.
{"material": "Au(111) on Mo₂C(101) (ζ-Fe₂N structure)", "family": "metal films on conducting carbides and nitrides", "design": {"metal": "Au(111)", "substrate": "Mo2C(101)"}, "interface": "Au(111) on Mo₂C(101) (ζ-Fe₂N structure)", "metal_structure": "fcc", "model": "A clean film on a clean face, at 0 K. It is strained to a common cell with at least six of its atoms to a layer, and never to a smaller one or a multiple of that, even where the two lattices match, so it usually meets the face at many different sites. The work of adhesion is the work to part them, or twice the metal's surface energy if that is less. The contact angle follows from it by the Young–Dupré equation.", "method": "r²SCAN+rVV10 with PAW, in the DFT code. The learned potential PET-MAD searched for the face's reconstruction and the film's placing, and DFT relaxed the lowest that it found, with the ceramic's lower half held and the film's outer layers rigid. There is no dipole correction. The search had left different reconstructions on the slab's top and its underside, and the film was laid on each. The first is the top's, and the second is the underside's, copied to the top. The work is counted from the more stable interface, which is the first, to the lower of the two bare slabs and of the two free films. The structures, the distances and the work before the sides relax are that interface's. The ceramic's surface energy is that of a slab with the lower of those two reconstructions on both sides, by r²SCAN+rVV10, with its own PAW datasets and a smooth cutoff centred on 450 eV. Each material's crystal, the ceramic's surface energy and the metal's were calculated once beforehand, and aren't among this design's timed runs. The crystals are from the DFT code, and a surface energy whose method isn't given above is from the DFT code.", "check_against_measurements": {"summary": "The work of adhesion was compared with published wetting, mostly read at second hand (Samsonov 1980, Xiao 1996, Nicholas 1998, Frage 2002, and others). Nearly all is of liquid drops, whose works were divided by 0.78, the median ratio of the liquids' measured tensions to the calculated surface energies. Only six pairs on these crystals were scored, too few for a verdict. Changes between Ag, Cu, Co and Ni on TiN were 0.89 J/m² off, against 1.68 for predicting none. The one change of substrate was 2.7 J/m² off, against a single doubtful angle for Co on ZrN, so the least change is supported only for a change of metal. On TiN and TiC, Ag, Cu, Co and Sn came out 0.5 to 1.2 J/m² too high. Pairs that reacted in the laboratory or were disputed were left out, though some are allowed here, such as Co on TiC. The angle was not scored, and the height is unchecked. Those six are all on the rock salt structure. Two that were found later, Cu on Mo₂C and Ag on Ti₂SnC, were missed by 0.1 and 0.2 J/m². The second was calculated to wet fully, so its value is just twice silver's surface energy. The other structures are unchecked, as are films of Sb, Bi and compounds.", "properties": {"work of adhesion": {"bar": "missed, with an error in a change of 1.30 J/m² where at most 0.45 was allowed, on 4 independent changes where 8 were needed", "least_change_taken_as_resolved": "1.5 J/m²"}}}, "caution": "Some of these results are doubtful; see the notes after them.", "work_of_adhesion_J_per_m2": 2.45, "work_to_part_J_per_m2": 2.65, "work_to_part_before_sides_relax_J_per_m2": 3.51, "work_to_part_by_PET_MAD_J_per_m2": null, "given_back_as_sides_relax_J_per_m2": null, "contact_angle_degrees": 0, "metal_surface_energy_J_per_m2": 1.22, "ceramic_surface_energy_mean_of_both_faces_J_per_m2": 3.02, "first_layer_above_highest_ceramic_atom_angstrom": 1.95, "first_layer_to_nearest_ceramic_atom": {"Au–Mo": {"least_angstrom": 2.69, "mean_angstrom": 2.84, "film_atoms": 12, "film_atoms_near_the_least": 11, "near_means_within_angstrom": 0.35}, "Au–C": {"least_angstrom": 2.2, "mean_angstrom": 2.93, "film_atoms": 12, "film_atoms_near_the_least": 4, "near_means_within_angstrom": 0.35}}, "in_the_top_angstrom_of_a_cell_of_the_bare_face": "2 C and 4 Mo, for the reconstruction under the film", "area_angstrom2": 84.8, "film_principal_strains": [0.0416, -0.0681], "angle_as_laid_between_film_shortest_in_plane_bond_and_face_shortest_repeat_degrees": 0.0, "k_mesh": [4, 2, 1], "crystals": ["Mo₂C is indexed in Pbcn, with a = 4.718 Å, b = 6.040 Å, c = 5.197 Å, as DFT relaxed it. It started from the Materials Project's entry mp-1552, which PET-MAD relaxed first."], "structure_relaxed_by_PET_MAD": {"cell_angstrom": [[0.0, 6.04, 0.0], [-14.039, 0.0, 0.0], [0.0, 0.0, 29.692]], "elements": ["Mo", "Mo", "Mo", "Mo", "C", "C", "C", "C", "Mo", "Mo", "Mo", "Mo", "Mo", "Mo", "Mo", "Mo", "C", "C", "C", "C", "Mo", "Mo", "Mo", "Mo", "Mo", "Mo", "Mo", "Mo", "C", "C", "C", "C", "Mo", "Mo", "Mo", "Mo", "Mo", "Mo", "Mo", "Mo", "C", "C", "C", "C", "Mo", "Mo", "Mo", "Mo", "Mo", "Mo", "Mo", "Mo", "C", "C", "C", "C", "Mo", "Mo", "Mo", "Mo", "Mo", "Mo", "Mo", "Mo", "C", "C", "C", "C", "Mo", "Mo", "Mo", "Mo", "Au", "Au", "Au", "Au", "Au", "Au", "Au", "Au", "Au", "Au", "Au", "Au", "Au", "Au", "Au", "Au", "Au", "Au", "Au", "Au", "Au", "Au", "Au", "Au", "Au", "Au", "Au", "Au", "Au", "Au", "Au", "Au", "Au", "Au", "Au", "Au", "Au", "Au", "Au", "Au", "Au", "Au", "Au", "Au", "Au", "Au", "Au", "Au"], "positions_angstrom": [[-6.094, 3.778, 5.5], [-13.114, 3.778, 5.5], [-6.236, 0.759, 5.655], [-13.255, 0.759, 5.655], [-1.283, 0.702, 5.688], [-8.303, 0.702, 5.688], [-4.729, 2.273, 5.515], [-11.748, 2.273, 5.515], [-3.352, 0.756, 6.053], [-10.371, 0.756, 6.053], [-3.399, 3.776, 6.266], [-10.419, 3.776, 6.266], [-1.224, 2.31, 7.119], [-8.244, 2.31, 7.119], [-1.192, 5.34, 7.238], [-8.212, 5.34, 7.238], [-4.725, 5.299, 5.513], [-11.745, 5.299, 5.513], [-6.771, 3.784, 7.381], [-13.79, 3.784, 7.381], [-5.303, 5.31, 7.677], [-12.323, 5.31, 7.677], [-5.309, 2.242, 7.677], [-12.329, 2.242, 7.677], [-3.107, 3.813, 8.815], [-10.127, 3.813, 8.815], [-3.076, 0.716, 8.804], [-10.096, 0.716, 8.804], [-5.149, 0.739, 9.147], [-12.168, 0.739, 9.147], [-1.639, 2.281, 9.147], [-8.659, 2.281, 9.147], [-0.207, 0.736, 9.407], [-7.227, 0.736, 9.407], [-0.174, 3.756, 9.443], [-7.194, 3.756, 9.443], [-5.001, 2.293, 10.571], [-12.028, 2.268, 10.624], [-4.973, 5.324, 10.622], [-11.988, 5.32, 10.65], [-0.042, 5.294, 10.887], [-7.08, 5.293, 10.876], [-3.55, 3.778, 10.883], [-10.6, 3.761, 10.944], [-2.114, 5.303, 11.162], [-9.154, 5.271, 11.199], [-2.104, 2.271, 11.179], [-9.16, 2.256, 11.183], [-6.942, 3.781, 12.352], [-13.949, 3.756, 12.328], [-6.93, 0.732, 12.385], [-13.936, 0.696, 12.431], [-1.966, 0.76, 12.686], [-9.012, 0.723, 12.68], [-5.488, 2.285, 12.616], [-12.505, 2.248, 12.693], [-4.051, 0.76, 12.825], [-11.076, 0.713, 12.973], [-3.969, 3.729, 12.914], [-10.999, 3.705, 13.019], [-1.8, 2.382, 14.025], [-8.692, 2.355, 13.974], [-1.889, 5.192, 14.036], [-8.882, 5.171, 14.053], [-3.976, 5.295, 14.264], [-10.918, 5.256, 14.445], [-0.352, 3.86, 14.406], [-7.309, 3.85, 14.533], [-5.961, 5.438, 14.523], [-12.92, 5.32, 14.645], [-6.037, 2.228, 14.604], [-13.184, 2.241, 14.652], [-17.652, 3.655, 15.865], [-17.679, 6.901, 15.776], [-19.68, 5.275, 17.218], [-22.264, 3.576, 16.676], [-19.653, 8.283, 17.275], [-21.986, 6.771, 16.173], [-24.476, 5.334, 16.665], [-26.875, 3.727, 17.033], [-24.721, 8.268, 15.748], [-26.931, 6.797, 16.988], [-15.422, 5.32, 16.832], [-15.387, 8.216, 16.834], [-15.535, 3.764, 19.263], [-15.548, 6.777, 19.326], [-17.848, 5.265, 19.314], [-20.29, 3.784, 19.501], [-17.842, 8.3, 19.365], [-20.276, 6.773, 19.514], [-22.586, 5.326, 18.908], [-24.879, 3.775, 19.238], [-22.594, 8.289, 19.132], [-24.896, 6.801, 19.205], [-27.24, 5.277, 19.404], [-27.239, 8.292, 19.421], [-13.898, 3.77, 21.825], [-13.898, 6.79, 21.825], [-16.238, 5.28, 21.825], [-18.578, 3.77, 21.825], [-16.238, 8.3, 21.825], [-18.578, 6.79, 21.825], [-20.918, 5.28, 21.825], [-23.258, 3.77, 21.825], [-20.918, 8.3, 21.825], [-23.258, 6.79, 21.825], [-25.598, 5.28, 21.825], [-25.598, 8.3, 21.825], [-17.018, 3.77, 24.192], [-17.018, 6.79, 24.192], [-19.358, 5.28, 24.192], [-21.698, 3.77, 24.192], [-19.358, 8.3, 24.192], [-21.698, 6.79, 24.192], [-24.038, 5.28, 24.192], [-26.378, 3.77, 24.192], [-24.038, 8.3, 24.192], [-26.378, 6.79, 24.192], [-14.678, 5.28, 24.192], [-14.678, 8.3, 24.192]]}, "structure_relaxed_by_DFT": {"cell_angstrom": [[0.0, 6.04, 0.0], [-14.039, 0.0, 0.0], [0.0, 0.0, 29.692]], "elements": ["Mo", "Mo", "Mo", "Mo", "C", "C", "C", "C", "Mo", "Mo", "Mo", "Mo", "Mo", "Mo", "Mo", "Mo", "C", "C", "C", "C", "Mo", "Mo", "Mo", "Mo", "Mo", "Mo", "Mo", "Mo", "C", "C", "C", "C", "Mo", "Mo", "Mo", "Mo", "Mo", "Mo", "Mo", "Mo", "C", "C", "C", "C", "Mo", "Mo", "Mo", "Mo", "Mo", "Mo", "Mo", "Mo", "C", "C", "C", "C", "Mo", "Mo", "Mo", "Mo", "Mo", "Mo", "Mo", "Mo", "C", "C", "C", "C", "Mo", "Mo", "Mo", "Mo", "Au", "Au", "Au", "Au", "Au", "Au", "Au", "Au", "Au", "Au", "Au", "Au", "Au", "Au", "Au", "Au", "Au", "Au", "Au", "Au", "Au", "Au", "Au", "Au", "Au", "Au", "Au", "Au", "Au", "Au", "Au", "Au", "Au", "Au", "Au", "Au", "Au", "Au", "Au", "Au", "Au", "Au", "Au", "Au", "Au", "Au", "Au", "Au"], "positions_angstrom": [[-6.094, 3.778, 5.5], [-13.114, 3.778, 5.5], [-6.236, 0.759, 5.655], [-13.255, 0.759, 5.655], [-1.283, 0.702, 5.688], [-8.303, 0.702, 5.688], [-4.729, 2.273, 5.515], [-11.748, 2.273, 5.515], [-3.352, 0.756, 6.053], [-10.371, 0.756, 6.053], [-3.399, 3.776, 6.266], [-10.419, 3.776, 6.266], [-1.224, 2.31, 7.119], [-8.244, 2.31, 7.119], [-1.192, 5.34, 7.238], [-8.212, 5.34, 7.238], [-4.725, 5.299, 5.513], [-11.745, 5.299, 5.513], [-6.771, 3.784, 7.381], [-13.79, 3.784, 7.381], [-5.303, 5.31, 7.677], [-12.323, 5.31, 7.677], [-5.309, 2.242, 7.677], [-12.329, 2.242, 7.677], [-3.107, 3.813, 8.815], [-10.127, 3.813, 8.815], [-3.076, 0.716, 8.804], [-10.096, 0.716, 8.804], [-5.149, 0.739, 9.147], [-12.168, 0.739, 9.147], [-1.639, 2.281, 9.147], [-8.659, 2.281, 9.147], [-0.207, 0.736, 9.407], [-7.227, 0.736, 9.407], [-0.174, 3.756, 9.443], [-7.194, 3.756, 9.443], [-5.023, 2.31, 10.563], [-12.041, 2.288, 10.601], [-4.985, 5.321, 10.623], [-11.995, 5.326, 10.65], [-0.046, 5.297, 10.884], [-7.084, 5.292, 10.87], [-3.562, 3.77, 10.907], [-10.599, 3.762, 10.963], [-2.123, 5.306, 11.126], [-9.158, 5.296, 11.148], [-2.107, 2.258, 11.178], [-9.157, 2.248, 11.177], [-6.961, 3.766, 12.318], [-13.988, 3.742, 12.306], [-6.946, 0.717, 12.367], [-13.954, 0.695, 12.407], [-1.976, 0.735, 12.666], [-9.019, 0.713, 12.669], [-5.524, 2.262, 12.587], [-12.533, 2.238, 12.653], [-4.061, 0.732, 12.81], [-11.099, 0.692, 12.918], [-4.01, 3.69, 12.937], [-11.039, 3.676, 13.024], [-1.812, 2.388, 13.98], [-8.764, 2.371, 13.945], [-1.892, 5.179, 14.013], [-8.917, 5.176, 14.046], [-3.945, 5.294, 14.304], [-10.907, 5.286, 14.45], [-0.368, 3.854, 14.437], [-7.368, 3.845, 14.544], [-5.96, 5.374, 14.44], [-12.918, 5.306, 14.546], [-6.075, 2.283, 14.544], [-13.11, 2.339, 14.611], [-17.633, 3.687, 15.883], [-17.706, 6.953, 15.729], [-19.728, 5.284, 17.121], [-22.235, 3.594, 16.691], [-19.662, 8.314, 17.2], [-21.974, 6.795, 16.13], [-24.454, 5.376, 16.631], [-26.844, 3.794, 16.993], [-24.677, 8.264, 15.899], [-26.986, 6.791, 16.865], [-15.504, 5.377, 16.797], [-15.38, 8.252, 16.783], [-15.541, 3.791, 19.163], [-15.569, 6.806, 19.255], [-17.865, 5.284, 19.198], [-20.314, 3.811, 19.386], [-17.856, 8.334, 19.276], [-20.268, 6.791, 19.395], [-22.601, 5.375, 18.842], [-24.882, 3.795, 19.176], [-22.607, 8.292, 19.116], [-24.921, 6.833, 19.108], [-27.25, 5.313, 19.293], [-27.254, 8.31, 19.288], [-13.884, 3.788, 21.659], [-13.884, 6.808, 21.659], [-16.224, 5.298, 21.659], [-18.564, 3.788, 21.659], [-16.224, 8.318, 21.659], [-18.564, 6.808, 21.659], [-20.904, 5.298, 21.659], [-23.244, 3.788, 21.659], [-20.904, 8.318, 21.659], [-23.244, 6.808, 21.659], [-25.584, 5.298, 21.659], [-25.584, 8.318, 21.659], [-17.004, 3.788, 24.027], [-17.004, 6.808, 24.027], [-19.344, 5.298, 24.027], [-21.684, 3.788, 24.027], [-19.344, 8.318, 24.027], [-21.684, 6.808, 24.027], [-24.024, 5.298, 24.027], [-26.364, 3.788, 24.027], [-24.024, 8.318, 24.027], [-26.364, 6.808, 24.027], [-14.664, 5.298, 24.027], [-14.664, 8.318, 24.027]]}, "work_of_adhesion_is_capped": "The calculated work to part is larger than the metal's own work of cohesion, so the work of adhesion is the latter. The work to part is the interface's, and a margin of under about 0.1 J/m² doesn't settle which would break first.", "notes_on_the_results": {"warnings": ["The first layer has been pulled out of shape. For 1 of its 12 Au, the nearest atom of the film's other layers is 3.81 Å away, against 2.84 Å as it was laid. Parting the film just behind that layer wasn't calculated.", "The film lies on a reconstruction that, when bare, is 0.17 J/m² above the other. The work to part assumes that the face has time to rebuild as it's bared, and would be 2.82 J/m² if it hadn't. A film that is laid cold may stay on the lower reconstruction, where it takes 2.46 J/m² to part.", "The face's reconstructions come from short searches, so the film or the bare face may prefer yet another.", "In every placing that PET-MAD tried, some atom left its layer, so this interface is not abrupt."], "why_null": "work_to_part_by_PET_MAD_J_per_m2 and given_back_as_sides_relax_J_per_m2 weren't calculated for the slabs that give the work to part."}, "run_times": ["search of a film's placings with PET-MAD (120 atoms): 78 s on 16 vCPUs (AMD EPYC).", "r²SCAN+rVV10 relaxation of a slab, 5 runs (48 to 120 atoms): 55 to 487 s each on 16 vCPUs (AMD EPYC).", "r²SCAN+rVV10 single point of a bare slab, 2 runs (72 atoms): 49 to 114 s each on 16 vCPUs (Intel Xeon).", "r²SCAN+rVV10 single point of a bare film in the DFT code, 2 runs (48 atoms): 30 to 100 s each on 16 vCPUs (AMD EPYC, Intel Xeon).", "r²SCAN+rVV10 single point of a joined cell, 2 runs (120 atoms): 96 to 311 s each on 16 vCPUs (AMD EPYC, Intel Xeon).", "search of a film's placings with PET-MAD (120 atoms): 82 s on 16 vCPUs (AMD EPYC).", "r²SCAN+rVV10 relaxation of a joined cell (120 atoms): 509 s on 16 vCPUs (Intel Xeon).", "r²SCAN+rVV10 relaxation of a bare slab, 2 runs (72 atoms): 124 to 170 s each on 16 vCPUs (AMD EPYC, Intel Xeon).", "r²SCAN+rVV10 relaxation of a bare film in the DFT code, 2 runs (48 atoms): 89 to 595 s each on 16 vCPUs (AMD EPYC, Intel Xeon)."]}